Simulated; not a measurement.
{"formula": "Mg7In2Ga2", "space_group": "C2/m", "property": "plasma frequency and Fermi velocity", "method": {"name": "r²SCAN", "program": "The DFT code and BoltzTraP2 26.3.1", "known_error": "In our tests on 28 metals, its plasma frequencies missed the measured ones by 13% in the median and were mostly too high, most of all in the magnets Fe and FeSn, at 1.7 and 2.6 times the measured."}, "notes": ["BoltzTraP2 interpolated the bands from 15373 irreducible k-points. The sums over the Fermi surface are at 300 K, without spin–orbit coupling. The plasma frequency is Drude's, unscreened. All electrons are taken to have one mean free path λ, which isn't calculated. Correlations that make electrons heavier are left out."], "values": {"plasma_frequency_eV": 5.27, "rms_fermi_velocity_1e5_m_per_s": 8.18, "resistivity_times_mean_free_path_1e-16_ohm_m2": 15.5, "lowest_plasma_frequency_eV": 4.75, "highest_plasma_frequency_eV": 5.75, "resistivity_times_mean_free_path_along_best_axis_1e-16_ohm_m2": 13.5, "resistivity_times_mean_free_path_along_worst_axis_1e-16_ohm_m2": 18.1}, "structure": {"cell": {"a": 6.968, "b": 8.524, "c": 8.458, "beta": 107.35}, "sites": [["Mg", "2a", 0, 0, 0], ["Mg", "4i", 0.1173, 0, 0.3731], ["Mg", "8j", 0.2126, 0.3117, 0.1673], ["In", "4h", 0, 0.303, 0.5], ["Ga", "4i", 0.3957, 0, 0.1851]], "relaxed_in": "r²SCAN", "starting_structure": "a calculated one from the Alexandria database"}, "ground_state": {"method": "r²SCAN", "program": "dft", "energy_above_hull_meV_per_atom": 71, "magnetic_order": "none"}, "notes_on_the_results": {"notes": ["The plasma frequency is 5.75 eV at 6° from c, 5.27 along b and 4.75 at 6° from the normal to the bc plane, with a root mean square of 5.27. On their own k-mesh, these sums have 0.35 states per eV and atom at the Fermi level.", "The resistivity times λ is 13.5 × 10⁻¹⁶ Ω m² at 8° from the normal to the ab plane, 15.7 along b and 18.1 at 8° from a, with a harmonic mean of 15.5."]}, "run_times": {"this_property": ["r²SCAN single point with band energies, 18 runs (11 atoms, 245 k-points): from 9 s (bands at 320 k-points) to 69 s (bands at 2,562 k-points) on 16 vCPUs (AMD EPYC), summing to 10 min.", "BoltzTraP2, band interpolation and Boltzmann transport, 4 runs (11 atoms): from 6 s (5 bands, 98 irreducible k-points) to 15 s (6 bands, 1,773 irreducible k-points) on 4 vCPUs (Intel Xeon), summing to 39 s.", "BoltzTraP2, band interpolation and Boltzmann transport, 2 runs (11 atoms, 6 bands): 73 s (5,414 irreducible k-points) and 14 min (15,373 irreducible k-points) on 32 vCPUs.", "Together these used 11 vCPU-hours."]}}